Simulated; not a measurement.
{"formula": "Fe5Ni3", "space_group": "Fmmm", "property": "magnetic ground state among collinear orders", "method": {"name": "r²SCAN", "program": "dft", "known_error": "On metals of V to Ni other than oxides and halides in our tests, it told rightly whether a magnet has a net moment or is an antiferromagnet in 82 of 96, made strong magnets' net moments 14% too large on average, and gave moments to 13 of 22 that have no magnetic order. Its competing phases and elements may have used one too. Put on one zero, their energies agreed within 0.13 meV per atom in nine of ten, but about one magnetic run in fifty ended in another state."}, "notes": ["The moments are spins alone, and a site's is that within a sphere whose radius is about 0.4 of its atom's shortest bond.", "A label such as Fe1 counts that element's sites, in the structure's order.", "Moments that are too large can reverse the polarisation's sign, as they do in iron.", "r²SCAN puts the magnetic metals Cr, Fe and Co too low in energy beside many of their compounds, so one that has been made can seem unstable, most of all where that element is among its competing phases.", "In our tests r²SCAN made most magnetic metals' net moments too large, a few by over half. A weak moment can be several times too large, and even a large one may not be real."], "caution": "Some of these results are doubtful; see the notes after them.", "structure": {"cell": {"a": 4.97, "b": 7.279, "c": 10.084}, "sites": [["Fe", "4a", 0, 0, 0], ["Fe", "16j", 0.25, 0.25, 0.1262], ["Ni", "4b", 0, 0, 0.5], ["Ni", "8i", 0, 0, 0.2527]], "relaxed_in": "r²SCAN", "starting_structure": "a calculated one from the Alexandria database"}, "values": {"magnetic_order": "ferromagnetic", "kind_of_order_is_decided_in_this_method": true, "net_moment_μB_per_formula_unit": 16.08, "magnetisation_T": 2.06, "site_moments_μB": {"Fe1": 2.92, "Fe2": 2.92, "Ni1": 0.75, "Ni2": 0.77}, "spin_polarisation_at_fermi_level_percent": -59, "list_of_orders": [{"order": "parallel spins", "energy_meV_per_magnetic_atom": 0}, {"order": "spins opposed in none of the Fe2–Fe2 pairs at 2.49 Å and all of the Fe1–Fe2 pairs at 2.54 Å", "energy_meV_per_magnetic_atom": 85}, {"order": "spins opposed in 1/3 of the Fe2–Fe2 pairs at 2.49 Å and none of the Fe1–Fe2 pairs at 2.54 Å", "energy_meV_per_magnetic_atom": 92}, {"order": "spins opposed in all of the Fe2–Fe2 pairs at 2.49 Å and half of the Fe1–Fe2 pairs at 2.54 Å", "energy_meV_per_magnetic_atom": 203}]}, "measured": ["Measured on Fe0.625Ni0.375 (alloy): saturation moment per atom 1.914 μB (2 K, mean moment, mainly fcc)."], "ground_state": {"method": "r²SCAN", "program": "dft", "energy_above_hull_meV_per_atom": 54}, "notes_on_the_results": {"notes": ["By their coarse meshes of k-points, the list's energies can be several meV off.", "The polarisation is averaged over about 0.1 eV, and is negative since it favours the minority spin.", "Another structure of this formula, one from Alexandria in space group Cmmm, lies 8 meV per atom below the crystal.", "This is the lowest state found from 17 collinear starts. The list's distances and energies, per Fe or Ni atom, are from rougher runs with fewer k-points, on the structure relaxed from parallel spins. With the two compared states relaxed and with the full k-points, the best other state lies 84 meV per Fe or Ni atom higher. The list leaves out further states, from +130 up."]}}